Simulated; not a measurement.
{"formula": "In5GaBi", "space_group": "P4/mmm", "property": "optical response and colour of a metal", "method": {"name": "r²SCAN", "program": "dft", "known_error": "In our tests on 21 metals, its reflectance near 633 nm missed the measured one by 4 percentage points in the median, but by 19 to 28 in copper, TiN and AuAl₂, and in an earlier test by 38 in VN."}, "notes": ["The spectrum is that of independent particles, without local fields or spin–orbit coupling. The free electrons' damping isn't calculated, but taken as 0.1 eV. The transitions between bands are smeared by 0.1 eV, and their lifetimes, which would smooth peaks and dips, are left out.", "A reflectance is a flat surface's at normal incidence, and the colour is that of its mirror reflection in daylight. They and ε are means over polarisations. The film is free-standing and has that mean ε, and the sunlight is AM1.5G. The sphere is far smaller than the wavelength, and a value for a range is a mean over photon energy.", "The lowest plasmon is taken as the first energy at which ε₁ rises through zero with an ε₂ under 2, or under 5 if that zero is sharp. The strongest peak of energy loss can lie far higher. Over 8 eV ε₁ often grazes zero, so the plasmon can be many eV wide, and another zero could have counted. Its energy hasn't been tested against measurement."], "values": {"unscreened_plasma_energy_of_free_electrons_eV": 7.52, "least_unscreened_plasma_energy_over_polarisations_eV": 6.73, "polarisation_of_plasmon_and_onset": "across c", "lowest_plasmon_eV": 11.36, "interband_onset_eV": null, "reflectance_percent": {"450 nm": 81, "550 nm": 82, "633 nm": 84, "650 nm": 84}, "permittivity_at_633_nm": {"ε1": -34, "ε2": 21}, "interband_ε2": {"0.5 eV": 156, "0.75 eV": 104, "1 eV": 59, "1.25 eV": 44, "1.5 eV": 35, "2 eV": 19, "3 eV": 8.7, "5 eV": 1.8}, "plasmonic_quality_−ε1/ε2_at_633_nm": 1.6, "colour_CIELAB": {"L*": 93, "a*": 2, "b*": 1, "C*": 2}, "sunlight_absorbed_by_an_opaque_piece_percent": 16, "daylight_through_a_10_nm_film_percent": 16, "width_of_hyperbolic_range_eV": 0.0, "absorption_of_a_small_sphere_in_water_um2_per_um3": {"400 to 700 nm": 6.8, "700 to 1350 nm": 1.5}, "mean_interband_ε2_from_800_to_2500_nm": 75}, "structure": {"cell": {"a": 4.557, "c": 9.088}, "sites": [["In", "1a", 0, 0, 0], ["In", "4i", 0, 0.5, 0.2957], ["Ga", "1d", 0.5, 0.5, 0.5], ["Bi", "1c", 0.5, 0.5, 0]], "relaxed_in": "r²SCAN", "starting_structure": "a calculated one from the Alexandria database"}, "ground_state": {"method": "r²SCAN", "program": "dft", "energy_above_hull_meV_per_atom": 100, "magnetic_order": "none"}, "notes_on_the_results": {"notes": ["The free electrons' plasma energy is 7.52 eV (7.9 across c and 6.7 along c). The plasmon is given for light polarised across c, where the crystal conducts best. With the transitions between bands, the lowest plasmon lies at 11.36 eV, where that polarisation's ε₁ rises through zero and ε₂, with the free electrons' part, is 0.19.", "For light polarised across c, the ε₂ of the transitions between bands is already over 1 at 0.3 eV, the lowest energy that is looked at, so no onset is given. A clear window, in which it stays under 1 just above the plasmon, is looked for only where the plasmon lies under 5 eV.", "The absorption of a small sphere of it in water has no strong, clear peak between 0.5 and 5 eV, but rises to 90 μm² per μm³ by 5 eV. The sphere's plasmon needs ε₁ near −3.5 and a small ε₂."]}, "run_times": {"this_property": ["r²SCAN single point with independent-particle optics (7 atoms, 300 k-points, 75-point k-mesh for the optics, 103 bands, k·p interpolation between the k-points): 55 s on 4 vCPUs (AMD EPYC)."]}}